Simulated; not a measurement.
{"formula": "YMgPd4", "space_group": "F-43m", "property": "optical response and colour of a metal", "method": {"name": "r²SCAN", "program": "our DFT code", "known_error": "In our tests on 21 metals, its reflectance near 633 nm missed the measured one by 4 percentage points in the median, but by 19 to 28 in copper, TiN and AuAl₂, and in an earlier test by 38 in VN."}, "notes": ["The spectrum is that of independent particles, without local fields or spin–orbit coupling. The free electrons' damping isn't calculated, but taken as 0.1 eV. The transitions between bands are smeared by 0.1 eV, and their lifetimes, which would smooth peaks and dips, are left out.", "A reflectance is a flat surface's at normal incidence, and the colour is that of its mirror reflection in daylight. They and ε are means over polarisations. The film is free-standing and has that mean ε, and the sunlight is AM1.5G. The sphere is far smaller than the wavelength, and a value for a range is a mean over photon energy. The dip is the lowest clear local minimum from 390 to 750 nm, and its place is only rough.", "The lowest plasmon is taken as the first energy at which ε₁ rises through zero with an ε₂ under 2, or under 5 if that zero is sharp. The strongest peak of energy loss can lie far higher. Over 8 eV ε₁ often grazes zero, so the plasmon can be many eV wide, and another zero could have counted. Its energy hasn't been tested against measurement."], "values": {"unscreened_plasma_energy_of_free_electrons_eV": 4.17, "lowest_plasmon_eV": 8.55, "interband_onset_eV": null, "reflectance_percent": {"450 nm": 53, "550 nm": 66, "633 nm": 59, "650 nm": 59}, "permittivity_at_633_nm": {"ε1": -4.8, "ε2": 20}, "dip_in_reflectance": {"wavelength_nm": 610, "reflectance_percent": 58}, "interband_ε2": {"0.5 eV": 67, "0.75 eV": 62, "1 eV": 55, "1.25 eV": 32, "1.5 eV": 22, "2 eV": 19, "3 eV": 9.7, "5 eV": 6.6}, "plasmonic_quality_−ε1/ε2_at_633_nm": 0.25, "colour_CIELAB": {"L*": 83, "a*": -6, "b*": 8, "C*": 10}, "sunlight_absorbed_by_an_opaque_piece_percent": 37, "daylight_through_a_10_nm_film_percent": 24, "absorption_of_a_small_sphere_in_water_um2_per_um3": {"400 to 700 nm": 20, "700 to 1350 nm": 4.8}, "mean_interband_ε2_from_800_to_2500_nm": 48}, "structure": {"cell": {"a": 7.522}, "sites": [["Y", "4a", 0, 0, 0], ["Mg", "4c", 0.25, 0.25, 0.25], ["Pd", "16e", 0.6244, 0.6244, 0.6244]], "relaxed_in": "r²SCAN", "starting_structure": "a calculated one from the Alexandria database"}, "ground_state": {"method": "r²SCAN", "program": "our DFT code", "energy_above_hull_meV_per_atom": 129, "magnetic_order": "none"}, "repeats": [{"of": "a metal's optical spectrum", "report": ["Where the record gives no value, any figure that this repeat has for it isn't a value either.", "Optical spectrum by independent particles, in VASP with r²SCAN, on the structure that r²SCAN relaxed in our DFT code, without local fields or spin–orbit coupling. It takes from our DFT code what the highest bands add to ε₁. The free electrons' damping isn't calculated, but taken as 0.1 eV. VASP smears the transitions by 0.16 eV, against 0.1 in our DFT code, so more of the lowest ones' absorption can show at 0.5 eV.", "The free electrons' plasma energy is 4.18 eV. The mean ε₁ first rises through zero at 0.62 eV, but with an ε₂ of 69 that is too damped to count as a plasmon. The lowest zero that is sharp, or has little loss, is the plasmon at 8.54 eV.", "The transitions between bands give a mean ε₂ of 58 at 0.5 eV, 54 at 1 eV, 20 at 2 eV, 9.9 at 3 eV and 6.5 at 5 eV. Up to 8 eV, it has a peak of 63 at 0.7 eV. It is already over 1 at 0.3 eV, the lowest energy that is looked at, so no onset is given. A clear window, in which it stays under 1 just above the plasmon, is looked for only where the plasmon lies under 5 eV.", "At 633 nm (1.96 eV) the mean ε is −4.8 + 20i, so that −ε₁/ε₂ is 0.24, and a flat surface reflects 59%, as a mean over polarisations.", "It reflects 53% at 450 nm, 63% at 550 nm and 59% at 650 nm, with a dip to 59% at 633 nm. In daylight that is a lightness L* of 82, with a* = −5 (red is positive and green negative) and b* = 7 (yellow is positive and blue negative), for a chroma of 9.", "An opaque piece absorbs 37% of sunlight (AM1.5G), and a free film 10 nm thick would pass 24% of daylight.", "A sphere of it in water, far smaller than the wavelength, has a cross-section for absorption, in μm² for each μm³, of 20 from 400 to 700 nm and 4.8 from 700 to 1350 nm, as means over photon energy. It has no strong, clear peak between 0.5 and 5 eV, but rises to 79 by 5 eV. The sphere's plasmon needs ε₁ near −3.5 and a small ε₂.", "From 800 to 2500 nm the transitions between bands give a mean ε₂ of 47. Within that range their ε₂ is 58 at 0.5 eV, 63 at 0.75 eV, 54 at 1 eV, 33 at 1.25 eV and 23 at 1.5 eV.", "These values are from the mean of the spectra on several k-meshes, whose plasma energies are 4.2, 4.2 and 4.2 eV."]}], "notes_on_the_results": {"notes": ["The mean ε₁ first rises through zero at 0.47 eV, but with an ε₂ of 78 that is too damped to count as a plasmon. The lowest zero that is sharp, or has little loss, is the plasmon at 8.55 eV.", "Up to 8 eV, the mean ε₂ of the transitions between bands has a local peak of 65 at 0.8 eV. It is already over 1 at 0.3 eV, the lowest energy that is looked at, so no onset is given. A clear window, in which it stays under 1 just above the plasmon, is looked for only where the plasmon lies under 5 eV.", "The absorption of a small sphere of it in water has no strong, clear peak between 0.5 and 5 eV, but rises to 78 μm² per μm³ by 5 eV. The sphere's plasmon needs ε₁ near −3.5 and a small ε₂."]}, "run_times": {"this_property": ["Our DFT code, r²SCAN single point with independent-particle optics (6 atoms, 8×8×8 k-mesh, 104 bands, k·p interpolation between the k-points): 68 s on 4 vCPUs (Intel Xeon)."]}}